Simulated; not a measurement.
{"formula": "TlTcH2Cl8", "space_group": "C2/m", "property": "band gap", "method": {"name": "HSE06, without phonons or spin–orbit coupling", "program": "dft", "known_error": "In our one test on a magnet of a 4d or 5d metal HSE06's gap was about 2 eV wider than the measured one, and in 44 magnetic insulators of 3d metals it missed by 0.7 eV on average."}, "notes": ["Whether the gap is direct is judged in the zone of the magnetic cell, which is twice as large as the crystal's primitive cell and folds its bands.", "Spin–orbit coupling, which is left out, may change this gap.", "The remaining notes are on the crystal's structure and ground state.", "r²SCAN+rVV10 can choose the wrong magnetic order, or give one to a crystal that really has none."], "structure": {"cell": {"a": 10.042, "b": 7.267, "c": 7.726, "beta": 94.74}, "sites": [["Tl", "2a", 0, 0, 0], ["Tc", "2c", 0, 0, 0.5], ["H", "4i", 0.2739, 0, 0.7918], ["Cl", "4i", 0.2339, 0, 0.5254], ["Cl", "4i", 0.2968, 0, 0.9643], ["Cl", "8j", -0.0007, 0.2283, 0.2849]], "relaxed_in": "r²SCAN+rVV10", "starting_structure": "a calculated one from the Alexandria database"}, "values": {"band_gap_eV": 0.67, "gap_type": "indirect", "least_direct_gap_eV": 0.79, "band_gap_with_spin_orbit_eV": null}, "ground_state": {"method": "r²SCAN+rVV10", "program": "dft", "energy_above_hull_meV_per_atom": 35, "band_gap_eV": 0.22, "band_gap_with_spin_orbit_eV": 0.22, "magnetic_order": "antiferromagnetic"}, "notes_on_the_results": {"notes": ["HSE06 with spin–orbit coupling isn't set up here for magnets. The change that the coupling makes in r²SCAN+rVV10 would leave a gap of 0.67 eV, but what it does to this partly filled shell there needn't hold in HSE06."]}, "run_times": {"this_property": ["HSE06 single point with band energies, 3 runs (24 atoms, 18 k-points, spin-polarised): from 46 s (bands at 6 k-points) to 59 s (bands at 7 k-points) on 32 vCPUs (Intel Xeon), summing to 2.6 min.", "PBEsol+U single point, 6 runs (24 atoms, 4 k-points, spin-polarised): 14 to 22 s each on 4 vCPUs (Intel Xeon), summing to 1.9 min.", "PBEsol+U search for the lowest filling of the orbitals (24 atoms, 4 k-points, spin-polarised, light settings): 38 s on 4 vCPUs (Intel Xeon).", "Together these used 93 vCPU-minutes."]}}